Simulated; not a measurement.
{"formula": "Gd2BiO2", "space_group": "I4/mmm", "property": "surface energy and work function", "of": {"face": "(1 0 1)", "termination": "Gd, with O at 0.31 Å beneath it as cut"}, "method": {"name": "r²SCAN on a slab", "program": "dft", "known_error": "In our r²SCAN tests on four faces of Fe and Ni, work functions were 0.25 to 1.0 eV too low, and Fe's mean surface energy matched measurement; other magnets' are untested."}, "notes": ["The slab was started in the crystal's magnetic order, and no other was tried at the face.", "The surface stress is rough: in our test on one face of a metal, it went from 0.8 to 1.9 N/m with the mesh and the thickness.", "The moments are sizes, for each element's outermost atoms, however deep those lie. Each is within a sphere whose radius is about 0.4 of its atom's shortest bond, so a change in that bond at the face changes the value by that alone.", "The cut breaks 14.4 Gd–Bi (3.58 Å), 7.2 Gd–Gd (3.58 Å) and 7.2 Gd–O (2.26 Å) bonds per nm², for the two new faces together.", "The slab is bare and stoichiometric. A learned potential (PET-OMat, with Tb for Gd) chose its cut and starting positions, from which r²SCAN relaxed it. A reconstruction may have been missed, and no other thickness was tried.", "The values leave out spin–orbit coupling.", "The remaining notes are on the crystal's structure and ground state.", "Without a U, r²SCAN can turn an insulating oxide or halide with moments into a metal.", "r²SCAN can choose the wrong magnetic order in a metal."], "caution": "Some of these results are doubtful; see the notes after them.", "values": {"surface_energy_J_per_m2": 0.97, "work_function_eV": 2.04, "tensile_surface_stress_averaged_over_directions_N_per_m": -0.3, "outer_atoms_move_out_from_slab_middle_A": {"Gd": -0.22}, "moment_within_spheres_of_topmost_atoms_μB": {"Gd": 6.78}, "their_moment_within_spheres_in_the_crystal_μB": {"Gd": 6.85}}, "structure": {"cell": {"a": 3.909, "c": 13.64}, "sites": [["Gd", "4e", 0, 0, 0.3335], ["Bi", "2a", 0, 0, 0], ["O", "4d", 0, 0.5, 0.25]], "relaxed_in": "r²SCAN", "starting_structure": "a calculated one from the Materials Project", "slab": {"atoms": 30, "thickness_A": 11.3, "surface_cell": {"a": 7.36, "b": 7.82, "gamma": 74.6}}}, "ground_state": {"method": "r²SCAN", "program": "dft", "energy_above_hull_meV_per_atom": 0, "magnetic_order": "antiferromagnetic"}, "notes_on_the_results": {"notes": ["Relaxing moves O atoms by up to 1.1 Å, so the values are of a face that has rearranged, and may no longer end as it was cut.", "Another cut of this face gives 0.83 J/m²."]}, "run_times": {"this_property": ["The learned potential PET-OMat, first guess at the structure, which DFT may not use (10 atoms): 11 s on 4 vCPUs (AMD EPYC).", "The learned potential PET-OMat, screening and relaxations of candidate slabs, 3 runs (at most 96 atoms): from 52 s (1 face) to 2.8 min (12 faces) on 16 vCPUs, summing to 5.0 min.", "r²SCAN relaxation in a fixed cell, 5 runs (spin-polarised, cell with vacuum): from 7.7 min (30 atoms, 25 k-points, 6 steps) to 14 min (40 atoms, 25 k-points, 4 steps) on 16 vCPUs (AMD EPYC), summing to 49 min.", "r²SCAN single point, 9 runs (spin-polarised): from 1.9 min (10 atoms, 10×10×10 k-mesh) to 13 min (40 atoms, 49 k-points, cell with vacuum) on 16 vCPUs, summing to 55 min.", "Together these used 29 vCPU-hours.", "These runs were for 5 cuts of its faces together."]}}